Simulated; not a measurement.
{"formula": "SnGeS3", "space_group": "P2_1/c", "property": "relaxed structure and ground state", "method": {"name": "PBEsol", "program": "VASP 6.6.1", "in_general": "The crystal is relaxed with density functional theory in VASP, a plane-wave PAW code, using PBEsol, a GGA functional, with spin. DFT starts from a learned potential's guess (PET-MAD or PET-OMat) where that lies near the starting structure, and from the starting structure too where the guess goes far. A few collinear magnetic orders are tried wherever a moment survives, and the relaxation keeps the starting symmetry unless such an order lowers it. All this is at 0 K, for perfectly ordered crystals, without zero-point energy, spin–orbit coupling, a Hubbard U or long-range dispersion forces. VASP gives the energies, forces and stresses, and our own optimiser moves the atoms and the cell, with the stress corrected for the finite cutoff."}, "structure": {"cell": {"a": 7.222, "b": 10.04, "c": 6.826, "beta": 105.14}, "sites": [["Sn", "4e", 0.1262, 0.0854, 0.2703], ["Ge", "4e", 0.321, 0.7069, 0.4977], ["S", "4e", 0.0523, 0.6772, 0.9208], ["S", "4e", 0.2231, 0.501, 0.4114], ["S", "4e", 0.4837, 0.2133, 0.6842]], "relaxed_in": "PBEsol", "starting_structure": "a measured one from the Crystallography Open Database", "before_relaxation": {"space_group": "P2_1/c", "cell": {"a": 7.27, "b": 10.197, "c": 6.846, "beta": 105.34}, "sites": [["Sn", "4e", 0.1247, 0.0815, 0.2738], ["Ge", "4e", 0.3189, 0.7084, 0.4967], ["S", "4e", 0.0519, 0.6783, 0.9191], ["S", "4e", 0.2241, 0.5054, 0.4132], ["S", "4e", 0.4874, 0.2158, 0.6856]]}}, "values": {"volume_Å3_per_atom": 23.89, "density_g_per_cm3": 4.0, "formation_energy_eV_per_atom": -0.398, "band_gap_eV": 1.24, "least_direct_gap_eV": 1.42, "magnetic_order": "none"}, "measured": ["Measured at an unlisted temperature: a = 7.270 Å, b = 10.197 Å, c = 6.846 Å and β = 105.34° (Sejkora et al., European Journal of Mineralogy, 2001; COD 9005509). The relaxed volume is 2.4% smaller. In the measured cell, the relaxed fractional coordinates put every atom within 0.05 Å of its measured place."], "notes_on_the_results": {"notes": ["Relaxed SnGeS₃: space group P2_1/c, 20 atoms in the primitive cell, 23.89 Å³ per atom, 4.00 g/cm³", "Neighbours: Sn has 5 S at 2.64 to 2.93 Å [2 more S at 3.45 to 3.53 Å]. Ge has 4 S (2 at 2.21 and 2 at 2.26 Å) [GeS₄ tetrahedron, angles 101 to 120°]. S1 has 1 Ge at 2.21 Å and 3 Sn (1 at 2.86, 1 at 2.89 and 1 at 2.93 Å). S2 has 1 Ge at 2.21 Å and 2 Sn at 2.64 and 2.85 Å. S3 has 2 Ge at 2.26 Å (102° apart). The shortest Sn–Ge distance is 3.49 Å and Ge–Ge 3.52 Å.", "The strongest bonds, judged by their lengths, form layers, and the shortest contact between those is Sn–S at 3.45 Å.", "DFT ends in this structure both from the starting structure and from a learned potential's guess.", "Formation energy: −0.398 eV per atom, from white Sn (space group I4_1/amd; PBEsol puts this form 30 meV per atom lower than grey Sn), Ge (space group Fd-3m) and orthorhombic S₈ (space group Fddd).", "Magnetism: no moments survive from a start with parallel spins.", "Band gap (PBEsol): 1.24 eV, indirect, from the zone-boundary point k = (0.5, 0, 0) to Γ. The least direct gap is 1.42 eV, at a point near k = (0.27, 0, −0.14). Here k is in the reciprocal axes of the conventional cell."]}, "run_times": {"this_calculation": ["VASP, PBEsol single point, 2 runs (20 atoms, 12 k-points, spin-polarised, light settings): 92 s to 2.4 min each on 32 vCPUs.", "The learned potential PET-OMat, finite-difference Hessian to precondition DFT's relaxation, 3 runs (20 atoms): 11 to 12 s each on 4 vCPUs (AMD EPYC), summing to 34 s.", "VASP, PBEsol relaxation, 3 runs (20 atoms): from 2.8 min (8 k-points, 4 steps) to 7.7 min (12 k-points, 10 steps) on 32 vCPUs (AMD EPYC), summing to 15 min.", "VASP, PBEsol single point with band energies (20 atoms, 20 k-points, bands at 168 k-points): 12 min on 32 vCPUs (AMD EPYC).", "Together these used 17 vCPU-hours."]}}